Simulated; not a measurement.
{"formula": "Y6In2N", "space_group": "Fm-3m", "property": "magnetic ground state among collinear orders", "method": {"name": "r²SCAN", "program": "dft", "known_error": "On metals with no moment on V to Ni or in an f shell in our tests, it told rightly whether a magnet has a net moment or is an antiferromagnet in 4 of 7, gave moments to 7 of 18 that have no magnetic order, and made weak magnets' moments several times too large. Its competing phases and elements may have used one too. Put on one zero, their energies agreed within 0.13 meV per atom in nine of ten, but about one magnetic run in fifty ended in another state."}, "notes": ["The moments are spins alone, and a site's is that within a sphere whose radius is about 0.4 of its atom's shortest bond.", "This is the lowest state found from seven collinear starts."], "caution": "Some of these results are doubtful; see the notes after them.", "structure": {"cell": {"a": 9.72}, "sites": [["Y", "24e", 0.244, 0, 0], ["In", "8c", 0.25, 0.25, 0.25], ["N", "4a", 0, 0, 0]], "relaxed_in": "r²SCAN", "starting_structure": "a calculated one from the Alexandria database"}, "values": {"magnetic_order": "ferromagnetic", "kind_of_order_is_decided_in_this_method": false, "net_moment_μB_per_formula_unit": 0.67, "magnetisation_T": 0.034, "site_moments_μB": {"Y": 0.03}, "spin_polarisation_at_fermi_level_percent": -15}, "ground_state": {"method": "r²SCAN", "program": "dft", "energy_above_hull_meV_per_atom": 61}, "notes_on_the_results": {"notes": ["Its moments are too faint for the states to be ranked, so the kind of order isn't decided.", "The polarisation is averaged over about 0.1 eV, and is negative since it favours the minority spin.", "The pairs that N bridges at over 140° are Y–N–Y at 4.74 Å (180°). DFT often gives a metal weak moments that the real one lacks, so this one's may not be real."]}}